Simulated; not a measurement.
{"formula": "Rh2IrAl", "space_group": "I4/mmm", "property": "band gap", "method": {"name": "HSE06, without phonons or spin–orbit coupling", "program": "dft", "known_error": "In our tests HSE06 closed several narrow gaps, of up to 0.3 eV, and an optical one of 0.75 eV. A zero can also be false where the real crystal has a lower symmetry."}, "structure": {"cell": {"a": 3.82, "c": 7.543}, "sites": [["Rh", "4d", 0, 0.5, 0.25], ["Ir", "2a", 0, 0, 0], ["Al", "2b", 0, 0, 0.5]], "relaxed_in": "r²SCAN", "starting_structure": "a calculated one from the Alexandria database"}, "values": {"band_gap_eV": 0.0, "band_gap_with_spin_orbit_eV": null}, "ground_state": {"method": "r²SCAN", "program": "dft", "energy_above_hull_meV_per_atom": 90, "band_gap_eV": 0.0, "band_gap_with_spin_orbit_eV": 0.0, "magnetic_order": "none"}, "notes_on_the_results": {"notes": ["HSE06 with spin–orbit coupling wasn't run, since so plain a metal would have no gap with it either."]}, "run_times": {"this_property": ["HSE06 single point with band energies (4 atoms, 245 k-points, bands at 13 k-points): 7 s on 16 vCPUs (AMD EPYC)."]}}